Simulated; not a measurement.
{"formula": "Sc5Al", "space_group": "Cmmm", "property": "surface energy and work function", "of": {"face": "(0 1 0)", "terminations": ["ScAl, with Sc at 2.19 Å beneath it as cut", "Sc, with Sc at 0.09 Å and Sc at 2.45 Å beneath it as cut"]}, "method": {"name": "r²SCAN on a slab", "program": "dft", "known_error": "In our r²SCAN tests on four faces of Fe and Ni, work functions were 0.25 to 1.0 eV too low, and Fe's mean surface energy matched measurement; other magnets' are untested."}, "notes": ["The slab was started in the crystal's magnetic order, and no other was tried at the face.", "The surface stress is rough: in our test on one face of a metal, it went from 0.8 to 1.9 N/m with the mesh and the thickness.", "The moments are sizes, for each element's outermost atoms, however deep those lie. Each is within a sphere whose radius is about 0.4 of its atom's shortest bond, so a change in that bond at the face changes the value by that alone.", "The cut breaks 20.0 Sc–Al (3.13 to 3.20 Å) and 20.0 Sc–Sc (3.08 to 3.20 Å) bonds per nm², for the two new faces together.", "The slab's two sides differ, so its energy and stress are their means, and any pair of numbers is in the order of the terminations.", "The slab is bare and stoichiometric. A learned potential (PET-OMat) chose its cut and starting positions, from which r²SCAN relaxed it, with its middle held. A reconstruction may have been missed, and no other thickness was tried."], "caution": "The crystal's structure or ground state is in some doubt; see the notes after the results.", "values": {"mean_surface_energy_J_per_m2": 1.25, "work_function_eV": [3.09, 3.5], "mean_tensile_surface_stress_averaged_over_directions_N_per_m": 0.9, "outer_atoms_move_out_from_slab_middle_A": [{"Sc": 0.1, "Al": -0.28}, {"Sc": -0.07}], "moment_within_spheres_of_topmost_atoms_μB": [{"Sc": 0.03}, {"Sc": 0.53}], "their_moment_within_spheres_in_the_crystal_μB": [{"Sc": 0.26}, {"Sc": 0.42}]}, "structure": {"cell": {"a": 4.49, "b": 13.814, "c": 4.45}, "sites": [["Sc", "2a", 0, 0, 0], ["Sc", "4i", 0, 0.3353, 0], ["Sc", "4j", 0, 0.1583, 0.5], ["Al", "2c", 0.5, 0, 0.5]], "relaxed_in": "r²SCAN", "starting_structure": "a calculated one from the Alexandria database", "slab": {"atoms": 24, "thickness_A": 13.8, "surface_cell": {"a": 4.49, "b": 8.9, "gamma": 90.0}}}, "ground_state": {"method": "r²SCAN", "program": "dft", "energy_above_hull_meV_per_atom": 56, "magnetic_order": "antiferromagnetic"}, "notes_on_the_results": {"notes": ["Another cut of this face gives 1.29 J/m².", "The remaining notes are on the crystal's structure and ground state.", "DFT often gives a metal weak moments that the real one lacks, so this one's may not be real.", "In its magnetic order, a distortion shifts atoms by up to 0.03 Å, which is averaged out in the structure that is given."]}, "run_times": {"this_property": ["The learned potential PET-OMat, first guess at the structure, which DFT may not use (12 atoms): 10 s on 4 vCPUs (AMD EPYC).", "The learned potential PET-OMat, screening and relaxations of candidate slabs, 3 runs (at most 96 atoms): from 43 s (1 face) to 3.1 min (13 faces) on 16 vCPUs, summing to 4.8 min.", "r²SCAN relaxation in a fixed cell, 6 runs (spin-polarised, cell with vacuum): from 69 s to 9.5 min (both of those: 24 atoms, 45 k-points, 5 steps) on 16 vCPUs, summing to 27 min.", "r²SCAN single point, 10 runs (spin-polarised): from 65 s (12 atoms, 832 k-points) to 13 min (72 atoms, 28 k-points, cell with vacuum) on 16 vCPUs, summing to 42 min.", "Together these used 20 vCPU-hours.", "These runs were for 6 cuts of its faces together."]}}